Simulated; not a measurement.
{"formula": "Sr3Sb2Te2S4", "space_group": "R-3m", "property": "refractive index and optical absorption", "method": {"name": "r²SCAN+rVV10 by independent particles, moved to HSE06's gap, without excitons, local fields, phonons or spin–orbit coupling", "program": "dft", "known_error": "In our tests on 54 crystals with direct gaps over 1.2 eV, it missed the refractive index measured below the gap by 3% on average, while Abbe numbers were about a quarter too high, and absorption near the edge was often only half the measured."}, "notes": ["Local fields would lower the index and the absorption most for light polarised perpendicular to its layers. In our tests on four layered semiconductors, that index less the one within the layers was 0.2 to 0.6 too high, so a large birefringence may be half the real one, and a small one many times too small or of the wrong sign. If p, d or f levels of Sb and Te form a band edge, spin–orbit coupling mixes them, which can brighten a weak or forbidden transition, though not one that parity forbids, and can shrink the spread between polarisations.", "The onsets share the error of HSE06's gap. In our tests on 150 semiconductors to which it gave 1 to 4 eV, HSE06 missed the measured gap by 0.3 eV on average, and was up to about 1 eV too narrow in ionic ones.", "The remaining notes are on the crystal's structure and ground state.", "Without spin–orbit coupling, a narrow gap in r²SCAN+rVV10 of a compound of Sb, Te, Hg or Tl can be too wide as well as too narrow.", "With spin–orbit coupling a gap in r²SCAN+rVV10 is usually too narrow, so it needn't be nearer the real one than the gap without."], "caution": "Some of these results are doubtful; see the notes after them.", "structure": {"cell": {"a": 4.218, "c": 61.342}, "sites": [["Sr", "3a", 0, 0, 0], ["Sr", "6c", 0, 0, 0.2763], ["Sb", "6c", 0, 0, 0.4463], ["Te", "6c", 0, 0, 0.1925], ["S", "6c", 0, 0, 0.0849], ["S", "6c", 0, 0, 0.3618]], "relaxed_in": "r²SCAN+rVV10", "starting_structure": "a calculated one, made by putting other elements into a structure from the Materials Project or the Crystallography Open Database and relaxing it with the learned potential PET-OMat"}, "values": {"refractive_index_at_long_wavelengths": 3.16, "electronic_permittivity": 10.0, "refractive_index_at_589_nm": 3.98, "refractive_index_at_589_nm_by_polarisation": {"across c": 4.21, "along c": 3.48}, "birefringence_at_long_wavelengths": 0.224, "birefringence_at_589_nm": 0.724, "abbe_number": null, "onset_of_direct_absorption_at_1_per_μm_eV": 1.6, "onset_above_band_gap_eV": 0.33, "onset_of_direct_absorption_at_10_per_μm_eV": 2.01, "direct_absorption_at_589_nm_per_μm": 14, "efficiency_of_an_ideal_solar_cell_0.5_μm_thick_by_direct_absorption_percent": 26.0}, "ground_state": {"method": "r²SCAN+rVV10", "program": "dft", "energy_above_hull_meV_per_atom": 35, "magnetic_order": "none"}, "notes_on_the_results": {"notes": ["Every transition is moved up by 0.25 eV, which makes the least direct gap 1.27 eV, as in HSE06. That is also its band gap.", "The transition across r²SCAN+rVV10's least direct gap, at Γ, is weak: its Kane energy 2|p|²/m is 0.47 eV, as a mean over polarisations (0.00 across c and 1.4 along c). The first transition at that point whose mean Kane energy is 1 eV or more lies 0.70 eV higher.", "Direct absorption that is under 1 per μm, but can still matter in a thick piece, begins at the least direct gap of 1.27 eV.", "Some polarisation reaches 1 per μm at 1.33 eV, and at 1.65 eV all of them do, a spread of 0.32 eV. By axis, it is first reached at 1.65 eV across c and 1.33 eV along c.", "Up to 8 eV, the mean ε₂, smoothed, has peaks of 18 at 3.5 eV and 16 at 4.2 eV.", "Light of 589 nm lies above the direct gap, so the index there is the real part of a complex one, which we haven't tested and which can change fast with the wavelength. The mean index rises by 0.2881 from 656 to 486 nm, for an Abbe number of 10.3, which doesn't count, since the crystal absorbs at or near those wavelengths.", "Sunlight (AM1.5G) offers 36.8 mA/cm² above the band gap of 1.27 eV, of which a film 500 nm thick on a mirror, with no reflection at its front, absorbs 29.2. With only the radiative loss of a perfect absorber with that gap, a film's efficiency would be 26.0%.", "Spin–orbit coupling, which is left out, narrows the least direct gap by 0.24 eV, and may move the onsets by as much."]}, "run_times": {"this_property": ["HSE06 single point with band energies (11 atoms, 49 k-points, bands at 2 k-points): 35 s on 16 vCPUs (AMD EPYC).", "r²SCAN+rVV10 single point with independent-particle optics, 2 runs (11 atoms, 64 k-points): 30 s (1 k-point for the optics, 33 empty bands) and 3.8 min (71 empty bands) on 4 vCPUs (AMD EPYC).", "Together these used 27 vCPU-minutes."]}}